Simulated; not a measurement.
{"film": "amorphous InGaZnO₄ of low density (5.24 g/cm³)", "defect": "one added H", "method": "Plane-wave PAW DFT in VASP 6.6.1, with the potentials In_d, Ga_d_GW, Zn, O and H, at 450 eV, in a periodic amorphous cell of about 72 metal atoms, made self-consistent at the one k-point (¼, ¼, ¼). Each run begins with a rough one in PBEsol, which in a charged cell gives a BRMIX warning, as it starts from neutral atoms. Every run is a single point at a structure that r²SCAN relaxed in our DFT code, in a cell that a learned potential had quenched. A defect's structure is a minimum from a search about one site. It needn't be the lowest there, nor its charge the stable one. The cell has one defect for about 100 O, and a uniform background cancels any charge. Its O are matched to the perfect film's by the least movement, which also names any vacant site, and a distance from the defect is from the nearest of that site and its H. r²SCAN and LAK are meta-GGAs, and HSE06 is a screened hybrid. A shift is a core electron's binding energy, as XPS sees it, less its element's mean in the perfect cell. An initial-state shift has no hole, and is that of the depth of r²SCAN's 1s level, for the metals too. A shift with the hole comes from the cost in total energy of taking an electron from one atom's O 1s, In 3d, Ga 2p or Zn 2p shell and out of the cell, while the valence electrons relax, without spin, and the atoms and the other core electrons are held. That cost less the 1s level's depth is set against its mean over eight O, or two atoms of that metal, drawn at random from the perfect cell, and the difference is added to the initial-state shift. A defect's cell is aligned with the perfect one on the levels of the half of the atoms that lie furthest from the defect. The atoms described are any hydroxyl's O, the nearest metal to any H on metal and, where electrons are trapped, the nearby metal or pair of metals whose spheres gain most s electrons in r²SCAN. Beside an H, those must also match the metals that hold the electrons in our DFT code. If that leaves no O or no metal, the most changed one is added, which is that within 4 Å whose 1s level the defect moves most, up or down. In, Ga and Zn count as bonded to O within 2.65, 2.35 and 2.5 Å, and to H within 2.45, 2.2 and 2.25, and H to O within 1.3.", "film's_making": "The film is modelled by 8 cubic, periodic and stoichiometric cells of 168 atoms, with no surface and no hydrogen of their own. A learned potential cooled each from a melt, at 10 K/ps from 1,900 to 700 K, in a swollen box that it then released, which left it less dense, with wider voids. r²SCAN relaxed the cells to zero pressure, though a cube keeps a shear stress of about 1 GPa, and aged them: it put a vacancy (neutral, and +2) or a proton at each O, or a hydride beside each metal atom, relaxed, undid that and relaxed again, and kept any form that was over 0.04 eV lower with no O–O or metal–metal bond. A wider search can still find lower ones. A sputtered or ALD film isn't made so, and its structure may differ.", "known_errors": "An initial-state shift can have the wrong sign beside a defect: in our first 450 or so defects, r²SCAN's hole added 0.4 to 1.0 eV at a hydroxyl, and took 0.3 to 1.0 eV from a metal with trapped electrons, 0.2 ± 0.1 from a hydride's metal and 0.1 ± 0.2 from an O beside a vacancy. Beside a charged defect that was alone, with no free carriers, the shifts would be roughly 0.2 eV higher for each positive charge and lower for each negative one, which can be 100% of them, and that isn't added. The few drawn atoms leave the zero of the shifts with a hole unsure by about 0.04 eV, or 8% of a shift of 0.5 eV. In five defects' cells, a cutoff of 600 eV or four k-points moved r²SCAN's shifts by at most 0.01 eV, or 2% of their mean size. Between gases, such shifts were within about 5% of those of PySCF with all electrons, though each metal had only two or three gases. No larger cell was tried, and no second code has repeated a film.", "lab_check": "Against hydroxyls' measured O 1s shifts in eight crystalline hydroxides and oxyhydroxides, r²SCAN's were 14% (0.16 eV) off on average, mostly too small, which passes our bar of 25%. LAK's and HSE06's were 12% off. In amorphous InGaZnO₄, ZnGa₂O₄ and ZnAl₂O₄, seven separations of O 1s from a metal's line, less the same in that metal's own oxide, were 92% (0.23 eV) off in r²SCAN, which misses that bar, though the sources themselves scatter by 0.1 to 0.3 eV. The shifts of metal–metal bonds in GaSe and InSe had the right sign and were 33% too small, but are too few for a test. No shift at a vacancy or a hydride was checked.", "series": "XPS shifts: added H atoms in amorphous InGaZnO₄ of low density (5.24 g/cm³)", "cell": {"name": "cell 4, site 95", "atoms_with_no_defect": "In24 Ga24 Zn24 O96", "side_Å": 13.5, "film's_density_g/cm³": 5.24}, "charge": "−1", "hydrogen_is": "H on metal", "atoms_within_4_Å_of_the_defect_or_described_below,_by_their_numbers_in_this_cell,_xyz_in_Å": "H 168: 0.00 0.00 0.00; In 10: 1.44 1.00 -0.29; O 162: 2.10 0.03 1.68; O 131: -0.37 -2.08 -1.82; In 8: 0.38 0.31 2.81; O 118: 0.37 2.76 -0.74; O 95: -1.47 1.21 2.37; O 104: 1.93 0.46 -2.35; Zn 60: 0.89 -1.00 -3.05; In 13: -1.99 -1.02 -2.54; O 136: -1.78 1.08 -2.81; Zn 69: -0.50 2.47 -2.46; O 77: 0.59 -1.93 2.96; Zn 51: 2.36 -1.94 1.94; Zn 67: -3.18 0.84 1.66; O 87: -3.05 2.07 0.15; In 23: -1.44 3.43 0.06; O 158: -1.44 -3.45 0.65; O 161: -3.54 -0.21 -1.44; O 111: 3.54 1.45 -0.23; O 164: 0.79 2.48 2.86; Ga 24: -0.94 -3.67 -1.10; Ga 33: -3.17 1.71 -1.67", "about_this_form": ["This form came from a search for H on metal, which usually isn't the lowest at this charge: in r²SCAN a hydroxyl beside a metal–metal bond is often lower."], "atoms": [{"line": "O 1s of atom 162", "is": "the most changed O within 4 Å", "neighbours_(and_how_many_O_each_metal_has)": "Zn at 1.98 Å (4 O), Zn at 2.00 Å (5 O), In at 2.07 Å (5 O), In at 2.29 Å (4 O)", "from_the_defect_Å": 2.69, "in_the_perfect_film": "In at 2.09 Å (4 O), Zn at 2.09 Å (5 O), In at 2.10 Å (5 O), Zn at 2.18 Å (4 O)", "moved_from_there_Å": 0.39, "initial-state_shift_in_r²SCAN_eV": -0.26, "of_which_the_change_from_the_perfect_film_eV": -0.75, "shift_with_the_hole_eV": {"r²SCAN": -0.49, "LAK": -0.52, "HSE06": -0.51}}, {"line": "In 3d of atom 10", "is": "the nearest metal to an H on metal", "neighbours": "O at 2.11, 2.16, 2.19 and 2.29 Å; H at 1.77 Å; nearest metal Zn at 3.12 Å", "from_the_defect_Å": 1.77, "in_the_perfect_film": "O at 2.01, 2.08, 2.09 and 2.11 Å; nearest metal Zn at 3.03 Å", "moved_from_there_Å": 0.29, "initial-state_shift_in_r²SCAN_eV": -0.08, "of_which_the_change_from_the_perfect_film_eV": -0.53, "shift_with_the_hole_eV": {"r²SCAN": -0.23, "LAK": -0.23, "HSE06": -0.24}}], "other_atoms_within_4_Å": {"columns": "the atom (and its neighbours), its distance from the defect in Å, its initial-state shift in r²SCAN, and the change in that from the perfect film, in eV", "rows": ["O 131 (InGaZn) 2.79 -0.13 -0.16", "In 8 (5 O) 2.85 -0.12 -0.20", "O 118 (In2Zn) 2.88 -0.39 -0.57", "O 95 (InGaZn) 3.04 -0.47 -0.23", "O 104 (In2Zn2) 3.08 0.06 -0.31", "Zn 60 (4 O) 3.33 0.02 -0.06", "In 13 (5 O) 3.39 -0.34 -0.01", "O 136 (InGaZn2) 3.50 -0.14 -0.03", "Zn 69 (4 O) 3.52 -0.15 -0.07", "O 77 (In3Zn) 3.58 -0.18 -0.18", "Zn 51 (5 O) 3.61 -0.21 -0.25", "Zn 67 (4 O) 3.69 -0.30 -0.08", "O 87 (InGaZn) 3.69 -0.51 -0.05", "In 23 (5 O) 3.72 -0.16 -0.12", "O 158 (InGaZn) 3.79 0.10 0.01", "O 161 (InGa2) 3.83 -0.39 0.00", "O 111 (In3Zn) 3.84 0.02 -0.25", "O 164 (InGaZn) 3.87 -0.51 -0.20", "Ga 24 (4 O) 3.94 -0.08 -0.06", "Ga 33 (5 O) 3.98 -0.30 -0.01"]}, "initial-state_shifts_in_r²SCAN_of_the_cell's_96_O": {"mean_change_from_the_perfect_film_of_the_12_within_4_Å_eV": -0.23, "greatest_eV": {"here": 0.77, "at_the_same_sites_in_the_perfect_film": 0.77}, "number_over_+0.8_eV": {"here": 0, "at_the_same_sites_in_the_perfect_film": 0}}, "rough_addition_to_the_shifts_beside_the_defect_if_it_were_alone,_with_no_background_or_free_carriers,_as_a_point_charge_in_the_film's_calculated_static_permittivity_eV": -0.25, "mean_seconds_for_one_hole_on_16_vCPUs,_with_the_last_two_starting_from_r²SCAN's_orbitals": {"the start in PBEsol": 335, "r²SCAN": 507, "LAK": 610, "HSE06": 2922}, "run_times": ["r²SCAN ground state, with core levels and field gradients, in VASP, 2 runs (168 to 169 atoms): 655 to 931 s each on 16 vCPUs (AMD EPYC, Intel Xeon).", "single points with a core hole in r²SCAN, then LAK, then HSE06, in VASP, 2 runs (169 atoms): 3,872 to 4,880 s each on 16 vCPUs (AMD EPYC).", "LAK ground state, with core levels and field gradients, in VASP (169 atoms): 954 s on 16 vCPUs (AMD EPYC).", "HSE06 ground state, with core levels and field gradients, in VASP (169 atoms): 2,252 s on 16 vCPUs (Intel Xeon)."]}